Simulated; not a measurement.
{"formula": "V3Ga", "space_group": "Pm-3n", "property": "relaxed structure and ground state", "method": {"name": "r²SCAN", "program": "VASP 6.6.1", "in_general": "The crystal is relaxed with density functional theory in VASP, a plane-wave PAW code, using r²SCAN, a meta-GGA functional, with spin. DFT starts from a learned potential's guess (PET-MAD or PET-OMat) where that lies near the starting structure, and from the starting structure too where the guess goes far. A few collinear magnetic orders are tried wherever a moment survives, and the relaxation keeps the starting symmetry unless such an order lowers it. All this is at 0 K, for perfectly ordered crystals, without zero-point energy, spin–orbit coupling, a Hubbard U or long-range dispersion forces. VASP gives the energies, forces and stresses, and our own optimiser moves the atoms and the cell, with the stress corrected for the finite cutoff.", "caveats": ["In our tests r²SCAN made most magnetic metals' net moments too large, a few by over half. A weak moment can be several times too large, and even a large one may not be real."]}, "notes": ["In our tests r²SCAN made most magnetic metals' net moments too large, a few by over half. A weak moment can be several times too large, and even a large one may not be real."], "values": {"volume_Å3_per_atom": 13.96, "density_g_per_cm3": 6.62, "formation_energy_eV_per_atom": -0.251, "cohesive_energy_eV_per_atom": 4.45, "band_gap_eV": 0.0, "magnetic_order": "antiferromagnetic", "net_spin_moment_μB_per_formula_unit": 0.0, "largest_atomic_spin_moment_μB": 1.19}, "structure": {"cell": {"a": 4.816}, "sites": [["V", "6c", 0.25, 0, 0.5], ["Ga", "2a", 0, 0, 0]], "relaxed_in": "r²SCAN", "starting_structure": "a calculated one from the Materials Project", "before_relaxation": {"space_group": "Pm-3n", "cell": {"a": 4.764}, "sites": [["V", "6c", 0.25, 0, 0.5], ["Ga", "2a", 0, 0, 0]]}}, "notes_on_the_results": {"notes": ["Relaxed V₃Ga: space group Pm-3n, 8 atoms in the primitive cell, 13.96 Å³ per atom, 6.62 g/cm³", "Neighbours: V has 10 V (2 at 2.41 and 8 at 2.95 Å) and 4 Ga at 2.69 Å. Ga has 12 V at 2.69 Å [icosahedron].", "Formation energy: −0.251 eV per atom, from bcc V (space group Im-3m) and α-Ga (space group Cmce).", "Magnetism: antiferromagnetic, with no net moment. Spins are opposed in all of the V–V pairs at 2.41 Å and in half at 2.95 Å. The spins form alternating (111) layers, 1.4 Å apart. The moments within atomic spheres, whose radii are about 0.4 of each atom's shortest bond and so grow with it, are V ±1.19 μB.", "This is the lowest state found from 13 collinear starts. On the structure relaxed from parallel spins, rougher runs with fewer k-points give the states these energies in meV per V, by the share of V–V pairs that are opposed: 2/3 at 2.38 Å, 2/3 at 2.91 Å and 2/3 at 4.76 Å (0.6 to 1.0 μB on V), −9.7; all at 2.38 Å and 2/3 at 4.76 Å (1.0 μB on only 1/3 of the V), −3.6; this order (all at 2.38 Å, half at 2.91 Å and none at 4.76 Å), −0.1; parallel (0.4 μB on V), 0. With each relaxed and with the full k-points, this state lies 26 meV per V below parallel spins. The order that is lowest in the list ends 12.3 meV per V above this one. The list leaves out further states, from +8.2 up.", "This order strains the crystal by up to 0.8% and shifts atoms by up to 0.05 Å, which is averaged out in the structure above.", "Band gap (r²SCAN): none, so it is a metal. The density of states at the Fermi level, averaged over about 0.1 eV, is 0.83 per eV per atom."]}, "run_times": {"this_calculation": ["VASP, r²SCAN single point, 14 runs: from 1.7 min (8 atoms, 54 k-points, spin-polarised, light settings) to 2.4 h (16 atoms, 128 k-points, spin-polarised, light settings) on 4 vCPUs (AMD EPYC), summing to 7.5 h.", "VASP, r²SCAN single point, 5 runs (spin-polarised): from 4.1 min (8 atoms, 500 k-points) to 65 min (16 atoms, 128 k-points, light settings) on 16 vCPUs, summing to 2.8 h.", "The learned potential PET-OMat, finite-difference Hessian to precondition DFT's relaxation, 5 runs: from 7 s (16 atoms) to 10 s (8 atoms) on 4 vCPUs, summing to 41 s.", "VASP, r²SCAN relaxation, 5 runs (spin-polarised): from 2.6 min (8 atoms, 256 k-points, 2 steps) to 1.7 h (16 atoms, 175 k-points, 5 steps) on 16 vCPUs (AMD EPYC), summing to 3.6 h.", "VASP, r²SCAN single point with band energies (8 atoms, 500 k-points, bands at 125 k-points, spin-polarised): 11 min on 16 vCPUs (Intel Xeon).", "Together these used 136 vCPU-hours."]}}